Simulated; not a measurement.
{"material": "amorphous Ca₀.₇Si₀.₃O₁.₃ on Ga₂AsP", "family": "amorphous insulators on silicon, germanium and other cubic channels", "design": {"channel": "Ga2AsP", "host": "Ca", "guest": "Si", "share": 0.3, "nitrogen": 0}, "what": "one cell of amorphous Ca₀.₇Si₀.₃O₁.₃", "formula": "Ca35O65Si15", "method": "Quenched from the melt with the learned potential PET-MAD, which also gave the vibrations, and relaxed with its cell in r²SCAN (our DFT code). The gap with vibrations is from one snapshot, so its difference from the gap at rest is noisy. A gap is at Γ. It passes over one filled level for every 20 anions, and up to as many empty ones that are spread over fewer than ten atoms. Our DFT code is version 0.2.0, and VASP is version 6.6.1, in our patched build r10. PET-MAD gives forces in two ways, as the gradient of its energy and by a quicker direct prediction, which needn't agree with it. This cell was quenched with the gradient, and the glasses in the method's own check against measurements with the direct forces. The optical permittivity is from r²SCAN in VASP.", "check_against_measurements": {"summary": "This method failed its check, against internal photoemission from one group on 12 channels and photoemission from seven groups on silicon. Between channels, a change in the insulator's conduction edge over the channel's valence edge was 0.68 eV off (root mean square), where 0.5 was allowed and predicting no change gives 0.70. A change of insulator was 0.69 eV off for electrons, against 0.64, and 0.87 for holes, against 0.92. Without silica, both were about twice as far off as predicting no change. Against internal photoemission, the conduction edges of insulators other than silica lay 0.5 eV too low on silicon, on average, and 0.5 eV too high on germanium. Barriers for holes were 0.7 eV too high on average, and Al₂O₃'s and HfO₂'s on silicon 0.9 to 2.3 eV too high. Nine of the alloy channels weren't compared, SiGe among them. The channel's gap, which the barrier for electrons subtracts, is unchecked, as are the density, the permittivity and the bonds.", "properties": {}}, "caveats": ["By our own rule, a cell is partly crystallised if its cations' strongest Bragg peak is over half a perfect crystal's. Glassy ones have 0.15 to 0.4 of it, and some lie between.", "The hybrid's gaps of these glasses can miss those of real films by about 2 eV either way. Silica's is 9.9 eV against a measured 8.9 (Afanas'ev and Stesmans, 2000)."], "quench_ps": 14.4, "partly_crystallised": false, "density_g_cm3": 2.91, "optical_permittivity_zz": 2.863, "gap_ev": {"r2scan": 4.442, "hse06": 5.463, "dielectric_dependent_pbe0": 7.107, "dielectric_dependent_pbe0_with_vibrations": 6.72}, "cations": {"Ca": {"anions_around": 6.114, "median_bond_angstrom": 2.39}, "Si": {"anions_around": 4.0, "median_bond_angstrom": 1.631}}, "largest_force_left_ev_angstrom": 0.011, "structure_from_learned_potential": {"lattice_angstrom": [[11.806, 0.0, 0.0], [0.0, 11.806, 0.0], [0.0, 0.0, 11.806]], "sites_fractional": [["O", 0.1855, 0.7712, 0.7212], ["Ca", 0.1221, 0.3465, 0.7474], ["O", 0.8294, 0.036, 0.3851], ["O", 0.9456, 0.3562, 0.6614], ["Ca", 0.778, 0.4161, 0.0886], ["O", 0.9237, 0.2253, 0.4794], ["Si", 0.9888, 0.2528, 0.9968], ["Si", 0.8706, 0.8114, 0.8081], ["Ca", 0.0596, 0.877, 0.3198], ["Si", 0.5459, 0.0755, 0.9096], ["O", 0.5398, 0.1341, 0.0378], ["Ca", 0.5229, 0.7542, 0.2578], ["O", 0.0076, 0.2725, 0.1322], ["Ca", 0.0255, 0.0709, 0.8115], ["O", 0.6157, 0.1497, 0.8177], ["Si", 0.3543, 0.3392, 0.6572], ["Ca", 0.5602, 0.4619, 0.8581], ["Ca", 0.4714, 0.1359, 0.6794], ["O", 0.8724, 0.8303, 0.4181], ["Si", 0.3708, 0.6925, 0.9893], ["O", 0.397, 0.8428, 0.3845], ["O", 0.556, 0.3089, 0.1815], ["Si", 0.3921, 0.9586, 0.3092], ["O", 0.487, 0.347, 0.6942], ["O", 0.8014, 0.6077, 0.0557], ["Ca", 0.2613, 0.8234, 0.5336], ["O", 0.3449, 0.9928, 0.6129], ["O", 0.083, 0.4753, 0.3708], ["Ca", 0.1556, 0.3642, 0.2271], ["O", 0.4581, 0.5662, 0.4913], ["O", 0.6131, 0.729, 0.5346], ["Ca", 0.4169, 0.4745, 0.1298], ["O", 0.5529, 0.5821, 0.6954], ["O", 0.1198, 0.8352, 0.1154], ["O", 0.4156, 0.0633, 0.8672], ["O", 0.2137, 0.4727, 0.0728], ["O", 0.9087, 0.3571, 0.9526], ["Ca", 0.925, 0.7328, 0.1191], ["Si", 0.1857, 0.0994, 0.2413], ["O", 0.9231, 0.1321, 0.9688], ["Si", 0.509, 0.653, 0.5859], ["Ca", 0.7772, 0.2888, 0.8239], ["Ca", 0.185, 0.6682, 0.173], ["O", 0.668, 0.8958, 0.3201], ["Ca", 0.637, 0.9736, 0.1319], ["Ca", 0.2848, 0.9411, 0.0654], ["Si", 0.6606, 0.2711, 0.2717], ["O", 0.6857, 0.6406, 0.2507], ["O", 0.2774, 0.4541, 0.6546], ["O", 0.9167, 0.8423, 0.9357], ["O", 0.615, 0.9601, 0.9295], ["Ca", 0.9013, 0.1806, 0.2814], ["O", 0.383, 0.8207, 0.9429], ["O", 0.0441, 0.6112, 0.0262], ["Ca", 0.2176, 0.1095, 0.5275], ["Ca", 0.9314, 0.9992, 0.54], ["O", 0.4114, 0.7418, 0.6322], ["O", 0.4461, 0.6126, 0.9096], ["O", 0.6615, 0.3139, 0.9806], ["O", 0.8642, 0.9029, 0.2023], ["Ca", 0.3018, 0.6203, 0.7504], ["Ca", 0.2883, 0.2041, 0.9391], ["O", 0.7355, 0.8022, 0.7875], ["Ca", 0.5813, 0.7765, 0.8948], ["Ca", 0.7264, 0.0078, 0.7434], ["O", 0.293, 0.2479, 0.7413], ["O", 0.1667, 0.6657, 0.4596], ["O", 0.1229, 0.5023, 0.8499], ["O", 0.3296, 0.4217, 0.2874], ["Si", 0.1517, 0.5431, 0.9746], ["O", 0.0686, 0.1659, 0.642], ["Si", 0.0547, 0.608, 0.3995], ["O", 0.6249, 0.7587, 0.078], ["Ca", 0.5773, 0.4171, 0.5314], ["Ca", 0.5066, 0.8942, 0.5402], ["O", 0.6941, 0.1433, 0.2351], ["Si", 0.5503, 0.273, 0.0446], ["Si", 0.8056, 0.9119, 0.3288], ["O", 0.2406, 0.127, 0.119], ["O", 0.7381, 0.5042, 0.5221], ["Ca", 0.7433, 0.607, 0.6823], ["O", 0.7755, 0.3455, 0.2677], ["Ca", 0.998, 0.9834, 0.0667], ["Ca", 0.2834, 0.4945, 0.4556], ["O", 0.9192, 0.9098, 0.7197], ["Ca", 0.1027, 0.7881, 0.9005], ["O", 0.3542, 0.2859, 0.5281], ["Ca", 0.8952, 0.4225, 0.4749], ["O", 0.6137, 0.0312, 0.5991], ["O", 0.9498, 0.6126, 0.4886], ["O", 0.0549, 0.0574, 0.2403], ["O", 0.5998, 0.5274, 0.075], ["Ca", 0.7596, 0.6659, 0.4206], ["O", 0.4496, 0.9307, 0.1874], ["O", 0.9265, 0.691, 0.7673], ["Ca", 0.3039, 0.9219, 0.785], ["O", 0.2079, 0.1969, 0.3344], ["O", 0.0999, 0.9266, 0.5019], ["O", 0.1006, 0.2447, 0.913], ["O", 0.7453, 0.4774, 0.8149], ["Si", 0.9453, 0.2271, 0.615], ["O", 0.4488, 0.0631, 0.3755], ["O", 0.857, 0.1478, 0.6887], ["Ca", 0.4012, 0.2546, 0.3431], ["O", 0.0293, 0.6798, 0.2836], ["O", 0.2389, 0.6559, 0.9527], ["Ca", 0.9096, 0.5383, 0.8895], ["O", 0.5969, 0.2743, 0.3941], ["O", 0.2538, 0.9813, 0.2866], ["O", 0.377, 0.6755, 0.1258], ["Ca", 0.643, 0.0817, 0.4194], ["O", 0.1601, 0.9732, 0.9058], ["Si", 0.6765, 0.6344, 0.1128], ["Ca", 0.0293, 0.7531, 0.611], ["O", 0.4367, 0.3299, 0.995]]}, "structure_after_r2scan": {"lattice_angstrom": [[11.675, -0.065, 0.027], [-0.065, 12.267, -0.173], [0.027, -0.173, 11.412]], "sites_fractional": [["O", 0.198, 0.7488, 0.7129], ["Ca", 0.1216, 0.333, 0.7466], ["O", 0.8355, 0.0323, 0.3867], ["O", 0.9429, 0.3411, 0.6659], ["Ca", 0.7835, 0.4196, 0.089], ["O", 0.9123, 0.2314, 0.4696], ["Si", 0.9889, 0.244, 0.9965], ["Si", 0.872, 0.8113, 0.8104], ["Ca", 0.0524, 0.8735, 0.3142], ["Si", 0.5398, 0.0787, 0.9089], ["O", 0.5387, 0.1449, 0.0392], ["Ca", 0.5298, 0.7695, 0.2369], ["O", 0.0125, 0.2684, 0.1352], ["Ca", 0.0363, 0.0657, 0.8094], ["O", 0.6051, 0.1516, 0.813], ["Si", 0.3572, 0.3412, 0.6646], ["Ca", 0.5713, 0.4779, 0.8695], ["Ca", 0.4576, 0.1228, 0.6681], ["O", 0.8596, 0.8322, 0.4251], ["Si", 0.3678, 0.6886, 0.9953], ["O", 0.4019, 0.851, 0.3757], ["O", 0.563, 0.3123, 0.1899], ["Si", 0.3987, 0.9664, 0.3079], ["O", 0.4641, 0.4089, 0.7198], ["O", 0.792, 0.5984, 0.0212], ["Ca", 0.2761, 0.809, 0.5298], ["O", 0.3385, 0.9856, 0.605], ["O", 0.0727, 0.4796, 0.3679], ["Ca", 0.1558, 0.3617, 0.2335], ["O", 0.4107, 0.6005, 0.5556], ["O", 0.6018, 0.7207, 0.5112], ["Ca", 0.4108, 0.4784, 0.1367], ["O", 0.5748, 0.6211, 0.7175], ["O", 0.1206, 0.8328, 0.1228], ["O", 0.4079, 0.056, 0.8708], ["O", 0.208, 0.4793, 0.0872], ["O", 0.9106, 0.345, 0.9497], ["Ca", 0.9041, 0.7243, 0.1149], ["Si", 0.1882, 0.1005, 0.2423], ["O", 0.925, 0.1243, 0.9724], ["Si", 0.5117, 0.6801, 0.6107], ["Ca", 0.7731, 0.2871, 0.8133], ["Ca", 0.1784, 0.6725, 0.1815], ["O", 0.6618, 0.9081, 0.3189], ["Ca", 0.6359, 0.0016, 0.1358], ["Ca", 0.284, 0.94, 0.059], ["Si", 0.6702, 0.2817, 0.2799], ["O", 0.7098, 0.6648, 0.2264], ["O", 0.254, 0.4261, 0.6344], ["O", 0.9141, 0.8359, 0.9445], ["O", 0.6124, 0.9697, 0.9295], ["Ca", 0.9063, 0.1755, 0.2785], ["O", 0.3781, 0.8105, 0.9463], ["O", 0.0333, 0.6028, 0.0233], ["Ca", 0.2068, 0.0753, 0.5111], ["Ca", 0.9294, 0.9856, 0.5473], ["O", 0.4501, 0.7895, 0.6687], ["O", 0.4334, 0.6024, 0.9129], ["O", 0.6599, 0.3213, 0.978], ["O", 0.8649, 0.898, 0.2028], ["Ca", 0.3043, 0.5876, 0.7474], ["Ca", 0.2937, 0.2033, 0.9436], ["O", 0.7383, 0.8121, 0.7789], ["Ca", 0.5674, 0.782, 0.8639], ["Ca", 0.7265, 0.0097, 0.7534], ["O", 0.3038, 0.2486, 0.7486], ["O", 0.1627, 0.6705, 0.4342], ["O", 0.1346, 0.4906, 0.8515], ["O", 0.3352, 0.4173, 0.3041], ["Si", 0.149, 0.5411, 0.9812], ["O", 0.0647, 0.1557, 0.6263], ["Si", 0.0421, 0.6079, 0.3935], ["O", 0.6102, 0.7401, 0.0479], ["Ca", 0.5658, 0.4303, 0.5438], ["Ca", 0.5294, 0.8957, 0.5213], ["O", 0.7051, 0.1573, 0.2408], ["Si", 0.5498, 0.2796, 0.0477], ["Si", 0.8014, 0.9126, 0.3308], ["O", 0.2428, 0.1203, 0.1154], ["O", 0.7287, 0.5087, 0.5106], ["Ca", 0.7586, 0.6068, 0.6761], ["O", 0.7849, 0.3558, 0.2726], ["Ca", 0.9969, 0.9729, 0.0638], ["Ca", 0.2682, 0.5073, 0.4582], ["O", 0.9328, 0.9051, 0.727], ["Ca", 0.1032, 0.778, 0.8983], ["O", 0.4066, 0.278, 0.5471], ["Ca", 0.8845, 0.4182, 0.468], ["O", 0.619, 0.0302, 0.6013], ["O", 0.9464, 0.6133, 0.4975], ["O", 0.0577, 0.054, 0.2436], ["O", 0.5964, 0.5216, 0.0856], ["Ca", 0.7628, 0.6639, 0.4108], ["O", 0.4516, 0.9405, 0.1782], ["O", 0.9278, 0.6928, 0.769], ["Ca", 0.313, 0.9033, 0.7781], ["O", 0.2104, 0.1991, 0.3369], ["O", 0.1016, 0.9122, 0.5038], ["O", 0.1028, 0.2328, 0.9109], ["O", 0.7512, 0.4662, 0.7921], ["Si", 0.9416, 0.2191, 0.6066], ["O", 0.4623, 0.0667, 0.3764], ["O", 0.8531, 0.1395, 0.6792], ["Ca", 0.4092, 0.2544, 0.3512], ["O", 0.0025, 0.6729, 0.2788], ["O", 0.2312, 0.6539, 0.9657], ["Ca", 0.9167, 0.5233, 0.8734], ["O", 0.609, 0.2843, 0.4077], ["O", 0.2589, 0.9927, 0.2966], ["O", 0.3759, 0.6753, 0.1369], ["Ca", 0.6581, 0.1011, 0.4324], ["O", 0.1566, 0.9568, 0.9012], ["Si", 0.6734, 0.6315, 0.0913], ["Ca", 0.0352, 0.7546, 0.6095], ["O", 0.4309, 0.3308, 0.0076]]}, "run_times": ["r²SCAN and HSE06 on the channel's crystal in our DFT code (8 atoms): 49 s on 16 vCPUs (AMD EPYC).", "melt and quench of the insulator on the channel with PET-MAD, 10 runs (238 atoms): 510 to 1,295 s each on 16 vCPUs (AMD EPYC, Intel Xeon).", "r²SCAN relaxation of the stack in our DFT code, 10 runs (238 atoms): 265 to 829 s each on 16 vCPUs (AMD EPYC, Intel Xeon).", "melt, quench and vibrations of the glass with PET-MAD, on its energy's gradient, 6 runs (115 atoms): 4,352 to 6,070 s each on 4 vCPUs (AMD EPYC).", "r²SCAN relaxation of the glass in our DFT code, 6 runs (115 atoms): 104 to 885 s each on 16 vCPUs (AMD EPYC, Intel Xeon).", "levels of the glass in our DFT code, once with HSE06 and twice with dielectric-dependent PBE0, 6 runs (115 atoms): 193 to 770 s each on 16 vCPUs (AMD EPYC, Intel Xeon)."]}